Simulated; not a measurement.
{"formula": "MgNi2Sn", "space_group": "Fm-3m", "property": "dilute substitutional solute", "of": {"solute": "Au"}, "method": {"name": "r²SCAN supercell, relaxed in a fixed cell and corrected for its strain", "program": "dft", "known_error": "In pure non-magnetic metals, plain r²SCAN missed 22 measured heats of solution by 0.13 eV on average and up to 0.5, 32 changes of volume by 0.6 Å³ and up to 3.8, with transition metals' the worst, and 18 bindings with a vacancy by 0.07 eV and up to 0.2, and all three heats at saturation were 0.3 to 0.7 eV too high; no compound was checked."}, "notes": ["One atom of Au took the place of one of Sn or Ni or Mg in a supercell of 64 atoms that repeats every 10.6 Å, and the atoms were relaxed in the fixed cell. Each of three unlike sites was calculated.", "The values leave out spin–orbit coupling."], "structure": {"cell": {"a": 6.11}, "sites": [["Mg", "4a", 0, 0, 0], ["Ni", "8c", 0.25, 0.25, 0.25], ["Sn", "4b", 0.5, 0.5, 0.5]], "relaxed_in": "r²SCAN", "starting_structure": "a measured one from the Crystallography Open Database"}, "values": {"replaces": "Sn", "heat_of_solution_from_its_element_eV": -0.05, "chemical_potential_of_the_replaced_atom_for_that_heat_from_its_element_eV": -0.49, "heat_of_solution_at_saturation_eV": 0.74, "change_of_volume_Å3_per_solute_atom": -2.7}, "ground_state": {"method": "r²SCAN", "program": "dft", "energy_above_hull_meV_per_atom": 14, "magnetic_order": "none"}, "notes_on_the_results": {"notes": ["Its heat of solution on Sn is −0.05 eV, counted from fcc Au (space group Fm-3m), so dissolving it gives off heat. That is for the growth of the host that favours the solute most, with a chemical potential, counted from the element at 0 K, of −0.49 eV for Sn, in equilibrium with solid MgNi₂ from the Materials Project, solid Ni₃Sn₂ from the Materials Project and solid Mg₂Ni₃Sn₂ from OQMD. The heat would be 0.32 eV on Ni and 0.37 eV on Mg, in the growth that favours each. At saturation the heat on Sn is 0.74 eV, with chemical potentials, counted from the elements at 0 K, of −0.79 eV for Au and −0.49 eV for Sn, in equilibrium with solid MgNi₂ from the Materials Project, solid Ni₃Sn₂ from the Materials Project, solid Mg₂Ni₃Sn₂ from OQMD and solid MgAu from the Materials Project. That heat depends on how stable solid Mg₂Ni₃Sn₂ really is, for which only a predicted structure was used. The higher the heat at saturation, the less dissolves.", "With the Au on Sn, relaxing moves the nearest atoms: 8 Ni by 0.07 Å outwards; 6 Mg by 0.11 Å inwards. The Au stays on the site, and as nearest neighbours has 8 Ni at 2.72 Å and 6 Mg at 2.95 Å. By the cell's stress and the host's bulk modulus, each atom of Au would shrink the crystal by 2.7 Å³, or 19% of a mean atom's volume. This state has no moments, and no run started with one on the solute.", "On Ni the Au would change the volume by +9.8 Å³, and has 4 Mg at 2.68 Å, 4 Sn at 2.77 Å and 6 Ni at 3.07 Å. On Mg it would change the volume by +0.8 Å³, and has 8 Ni at 2.66 Å and 6 Sn at 3.07 Å.", "No site between the atoms was calculated. Each cell was relaxed again after the Au had been pushed 0.3 Å off its place, so that no symmetry could hold it. That gained no more than 0.02 eV. A lower form may still have been missed. Zero-point motion and the entropy of vibrations are left out."]}, "run_times": {"this_property": ["Choice of a supercell: 4 s on 16 vCPUs (Intel Xeon).", "r²SCAN single point, 3 runs (4 atoms, 3,456 k-points): 8 to 9 s each on 4 vCPUs (AMD EPYC), summing to 25 s.", "r²SCAN single point, 6 runs (64 atoms): from 26 s (3×3×3 k-mesh, spin-polarised) to 1.8 min (6×6×6 k-mesh) on 16 vCPUs, summing to 6.1 min.", "r²SCAN relaxation in a fixed cell, 9 runs (64 atoms, 3×3×3 k-mesh): from 16 s to 2.3 min (both of those: 4 steps) on 16 vCPUs (AMD EPYC), summing to 8.3 min.", "Together these used 3.9 vCPU-hours.", "Its runs, timed or not, include those on the perfect crystal, but not any shared ones behind its elements' energies and its competing phases."]}}